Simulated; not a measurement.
{"material": "Pm-3m FeCo(110) on Pm-3m HoTl(100)", "family": "joints between two conductors", "design": {"substrate": "HoTl", "film": "FeCo", "fit": 1}, "method": "One abrupt interface between two stoichiometric slabs in vacuum, at 0 K, with the film strained to the substrate. Indices are on the axes of each space group's standard setting. Each crystal was relaxed beforehand in r²SCAN+rVV10 in VASP. The learned potential PET-MAD ranked its faces and endings, and with D3 chose the arrangement, and but for magnetic metals and some other magnets set the film's thinning and inner displacements and each slab's far face, which DFT holds as they are. r²SCAN+rVV10 in our DFT code (PAW, 480 eV, dipole correction) relaxed up to 6 Å on each side of the interface, and the same atoms of each slab alone, for up to three pairs of endings. The values are those of the pair with the highest work of separation less the cost of its two cuts, which is the potential's less what the bare slabs gain in DFT.", "check_against_measurements": {"summary": "The works were compared with published values for 30 pairs. The 6 pairs of solid elements, whose values rest on estimated surface energies, were 0.27 J/m² off (root mean square), but the 24 of a metal on a carbide, nitride or boride, mostly measured as liquid drops and then raised by 28% (the median by which the solid metals' calculated surface energies exceed their liquids' measured surface tensions), were 1.3 J/m² too high on average, and their differences hardly beat predicting none (1.15 against 1.26 J/m²). The work functions of 41 faces, nearly all of elements, were 0.31 eV off, and 0.11 eV too low on average. Works between other compounds, and the distance, are unchecked. About a fifth of the library was added after this comparison: most of its magnets, ordered alloys and semimetals, every crystal of over 24 atoms, and those with Pr, Nd or a noble gas.", "properties": {"work of separation": {"bar": "missed, with an error in a change of 1.18 J/m², against a bar of 0.45 and 1.44 for predicting no change", "least_change_taken_as_resolved": "1.45 J/m²"}, "contact potential": {"bar": "missed, with an error in a change of 0.41 eV, against a bar of 0.30 and 0.82 for predicting no change", "least_change_taken_as_resolved": "0.45 eV"}}}, "known_limit": "Where our DFT code holds a lanthanide's 4f shell in the core, it uses pslibrary's PAW files with an added f projector. That projector was set by agreement with VASP, so a repeat in VASP isn't wholly independent.", "warnings": ["The 4f electrons of Ho are held in the core, as for a trivalent atom, by pslibrary's PAW files with an added f projector that was set by agreement with VASP.", "Nothing tests how far the two crystals would react in time, or whether this interface could be grown. Other faces, endings or oxygen contents can give very different values."], "substrate": {"formula": "HoTl", "space_group": "Pm-3m", "lattice_lengths_A": [3.731, 3.731, 3.731], "face": "(100)", "cells_in_the_ending": 1, "outer_planes_before_relaxing": "Ho, Tl at 1.9 Å", "on_the_relaxed_bare_face": "each element's outermost atom lies at a depth of 0.0 Å for Ho and 1.7 Å for Tl", "bare_work_function_eV": 3.5}, "film": {"formula": "FeCo", "space_group": "Pm-3m", "lattice_lengths_A": [2.828, 2.828, 2.828], "face": "(110)", "cells_in_the_ending": 1, "outer_planes_before_relaxing": "FeCo, FeCo at 2.0 Å", "on_the_relaxed_bare_face": "each element's outermost atom lies at a depth of 0.0 Å for Fe and 0.1 Å for Co", "note": "The lattice lengths are the unstrained crystal's, and the bare levels the strained film's.", "bare_work_function_eV": 4.97}, "fit": "6 cells of FeCo(110) on 5 of HoTl(100), with [001] along [012], in 69.6 Å² and 112 atoms; the film is strained by +4.3% and −1.7% in the plane and −1.5% along its normal", "values": {"work_of_separation_J_per_m2": 3.46, "shortest_distance_across_A": 2.55, "contact_potential_eV": 1.47}, "standard_errors": {}, "definitions": {"work_of_separation_J_per_m2": "The energy to part the interface into two relaxed slabs, with the film still strained.", "shortest_distance_across_A": "The shortest distance between an atom of the substrate and one of the film.", "contact_potential_eV": "The film's work function less the substrate's, on the bare faces that join."}, "search": ["the learned potential PET-MAD, with D3's dispersion, relaxed 32 placings of 2 pairs of endings, and has a work of separation of 3.40 J/m² for this one", "HoTl ends, before relaxing and in one cell of its face, in Ho, Tl at 1.9 Å", "FeCo ends, before relaxing and in one cell of its face, in FeCo, FeCo at 2.0 Å", "the potential has no spin, and was given Y in place of Ho, Cr in place of Fe and Ni in place of Co", "in the search, ferromagnetic FeCo kept its bulk's structure throughout"], "other_endings": ["in the same DFT with HoTl ending in Tl, Ho at 1.9 Å, which ranks 1.32 J/m² behind: contact potential +0.84 eV and work of separation 2.18 J/m², with a bare work function of 4.13 eV for HoTl and Co–Tl nearest across (its joined cell's furthest atom, of Ho, moved 1.83 Å; less sure, for a rearranged joined cell, the start of a reaction or of mixing and an unsettled relaxation)"], "bonding": "shortest distance across 2.55 Å (Fe–Ho, the film's atom first); contacts within 1.17 times their covalent radii and 0.7 Å of both atoms' shortest: Fe–Ho 11.5 per nm² at 2.55–3.28 Å, Co–Ho 8.6 per nm² at 2.58–2.97 Å", "structure": {"cell_A": [[3.731, 7.462, 0.0], [-7.462, 3.731, 0.0], [0.0, 0.0, 40.32]], "symbols": "Tl Ho Tl Ho Tl Ho Tl Ho Tl Ho Tl Ho Tl Ho Tl Ho Tl Ho Tl Ho Tl Ho Tl Ho Tl Ho Tl Ho Tl Ho Tl Ho Tl Ho Tl Ho Tl Ho Tl Ho Fe Co Fe Co Fe Co Fe Co Fe Co Fe Co Fe Co Fe Co Fe Co Fe Co Fe Co Fe Co Fe Co Fe Co Fe Co Fe Co Fe Co Fe Co Fe Co Fe Co Fe Co Fe Co Fe Co Fe Co Fe Co Fe Co Fe Co Fe Co Fe Co Fe Co Fe Co Fe Co Fe Co Fe Co Fe Co Fe Co", "substrate_atoms": 40, "positions_from_the_learned_potential_A": [[-1.86, 5.59, 7.41], [-3.73, 3.73, 9.14], [-1.86, 5.6, 11.0], [-3.73, 3.73, 12.94], [-1.87, 5.6, 14.8], [-3.73, 3.72, 16.8], [-1.85, 5.68, 18.73], [-3.73, 3.73, 20.58], [-1.86, 9.32, 7.41], [-3.73, 7.46, 9.14], [-1.86, 9.33, 11.0], [-3.73, 7.46, 12.94], [-1.87, 9.33, 14.8], [-3.73, 7.45, 16.72], [-1.88, 9.22, 18.73], [-3.85, 7.47, 20.71], [-5.6, 5.59, 7.41], [-7.46, 3.73, 9.14], [-5.59, 5.6, 11.0], [0.0, 0.0, 12.94], [-5.6, 5.6, 14.8], [-3.71, 11.17, 16.74], [-5.6, 5.63, 18.66], [-7.36, 3.77, 20.67], [1.87, 5.59, 7.41], [0.0, 3.73, 9.14], [1.87, 5.6, 11.0], [0.0, 3.73, 12.94], [1.87, 5.6, 14.8], [-0.03, 3.74, 16.74], [1.87, 5.59, 18.67], [-0.08, 3.68, 20.67], [-1.86, 1.86, 7.41], [0.0, 7.46, 9.14], [-1.86, 1.87, 11.0], [0.0, 7.46, 12.94], [-1.87, 1.87, 14.8], [0.0, 7.46, 16.72], [-1.85, 1.82, 18.67], [0.12, 7.44, 20.7], [-0.59, 5.3, 32.91], [-3.08, 4.99, 32.91], [-2.46, 6.24, 30.94], [-1.21, 4.06, 30.94], [-0.59, 5.3, 28.97], [-3.08, 4.99, 28.97], [-2.46, 6.24, 27.0], [-1.21, 4.06, 27.0], [-0.59, 5.3, 25.03], [-3.08, 4.99, 25.03], [-2.46, 6.24, 23.06], [-1.21, 4.06, 23.06], [-4.32, 7.17, 32.91], [0.65, 3.13, 32.91], [1.27, 4.37, 30.94], [-4.95, 5.93, 30.94], [-4.32, 7.17, 28.97], [0.65, 3.13, 28.97], [1.27, 4.37, 27.0], [-4.95, 5.93, 27.0], [-4.32, 7.17, 25.03], [0.65, 3.13, 25.03], [1.27, 4.37, 23.06], [-4.95, 5.93, 23.06], [-1.84, 2.82, 32.91], [-4.32, 2.51, 32.91], [-3.7, 3.75, 30.94], [-2.46, 1.57, 30.94], [-1.84, 2.82, 28.97], [-4.32, 2.51, 28.97], [-3.7, 3.75, 27.0], [-2.46, 1.57, 27.0], [-1.84, 2.82, 25.03], [-4.32, 2.51, 25.03], [-3.7, 3.75, 23.06], [-2.46, 1.57, 23.06], [-5.57, 4.68, 32.91], [-0.59, 0.64, 32.91], [0.03, 1.88, 30.94], [-6.19, 3.44, 30.94], [-5.57, 4.68, 28.97], [-0.59, 0.64, 28.97], [0.03, 1.88, 27.0], [-6.19, 3.44, 27.0], [-5.57, 4.68, 25.03], [-0.59, 0.64, 25.03], [0.03, 1.88, 23.06], [-6.19, 3.44, 23.06], [0.65, 7.79, 32.91], [-1.84, 7.48, 32.91], [-1.21, 8.72, 30.94], [0.03, 6.55, 30.94], [0.65, 7.79, 28.97], [-1.84, 7.48, 28.97], [-1.21, 8.72, 27.0], [0.03, 6.55, 27.0], [0.65, 7.79, 25.03], [-1.84, 7.48, 25.03], [-1.21, 8.72, 23.06], [0.03, 6.55, 23.06], [-3.08, 9.66, 32.91], [1.89, 5.61, 32.91], [2.52, 6.86, 30.94], [-3.7, 8.41, 30.94], [-3.08, 9.66, 28.97], [1.89, 5.61, 28.97], [2.52, 6.86, 27.0], [-3.7, 8.41, 27.0], [-3.08, 9.66, 25.03], [1.89, 5.61, 25.03], [2.52, 6.86, 23.06], [-3.7, 8.41, 23.06]], "relaxed_positions_A": [[-1.86, 5.59, 7.41], [-3.73, 3.73, 9.14], [-1.86, 5.6, 11.0], [-3.73, 3.73, 12.94], [-1.87, 5.6, 14.8], [-3.73, 3.73, 16.75], [-1.9, 5.69, 18.62], [-3.73, 3.73, 20.42], [-1.86, 9.32, 7.41], [-3.73, 7.46, 9.14], [-1.86, 9.33, 11.0], [-3.73, 7.46, 12.94], [-1.87, 9.33, 14.8], [-3.72, 7.46, 16.69], [-1.83, 9.23, 18.62], [-3.89, 7.54, 20.51], [-5.6, 5.59, 7.41], [-7.46, 3.73, 9.14], [-5.59, 5.6, 11.0], [0.0, 0.0, 12.94], [-5.6, 5.6, 14.8], [-3.7, 11.17, 16.74], [-5.59, 5.64, 18.53], [-7.3, 3.78, 20.48], [1.87, 5.59, 7.41], [0.0, 3.73, 9.14], [1.87, 5.6, 11.0], [0.0, 3.73, 12.94], [1.87, 5.6, 14.8], [-0.02, 3.75, 16.74], [1.87, 5.59, 18.54], [-0.15, 3.68, 20.47], [-1.86, 1.86, 7.41], [0.0, 7.46, 9.14], [-1.86, 1.87, 11.0], [0.0, 7.46, 12.94], [-1.87, 1.87, 14.8], [-0.0, 7.46, 16.69], [-1.87, 1.82, 18.54], [0.16, 7.38, 20.51], [-0.6, 5.31, 32.74], [-3.09, 5.0, 32.74], [-2.46, 6.24, 30.77], [-1.22, 4.06, 30.77], [-0.6, 5.31, 28.8], [-3.09, 5.0, 28.8], [-2.46, 6.25, 26.8], [-1.23, 4.06, 26.81], [-0.61, 5.3, 24.84], [-3.08, 5.02, 24.83], [-2.4, 6.21, 22.7], [-1.23, 4.04, 22.91], [-4.33, 7.17, 32.74], [0.65, 3.13, 32.74], [1.27, 4.38, 30.77], [-4.95, 5.93, 30.77], [-4.33, 7.17, 28.8], [0.65, 3.13, 28.8], [1.27, 4.37, 26.81], [-4.95, 5.93, 26.81], [-4.33, 7.16, 24.77], [0.65, 3.13, 24.81], [1.31, 4.43, 22.8], [-4.95, 5.92, 22.73], [-1.84, 2.82, 32.74], [-4.33, 2.51, 32.74], [-3.71, 3.75, 30.77], [-2.46, 1.58, 30.77], [-1.84, 2.82, 28.8], [-4.33, 2.51, 28.8], [-3.71, 3.75, 26.81], [-2.47, 1.57, 26.81], [-1.84, 2.8, 24.8], [-4.33, 2.49, 24.83], [-3.71, 3.76, 22.97], [-2.47, 1.58, 22.72], [-5.57, 4.69, 32.74], [-0.6, 0.64, 32.74], [0.02, 1.89, 30.77], [-6.2, 3.44, 30.77], [-5.57, 4.69, 28.8], [-0.6, 0.64, 28.8], [0.02, 1.89, 26.8], [-6.19, 3.45, 26.81], [-5.58, 4.71, 24.8], [-0.61, 0.64, 24.81], [0.03, 1.88, 22.79], [-6.19, 3.47, 22.91], [0.65, 7.8, 32.74], [-1.84, 7.48, 32.74], [-1.22, 8.73, 30.77], [0.02, 6.55, 30.77], [0.65, 7.8, 28.8], [-1.84, 7.48, 28.8], [-1.22, 8.72, 26.8], [0.03, 6.56, 26.81], [0.65, 7.82, 24.78], [-1.84, 7.49, 24.78], [-1.28, 8.76, 22.69], [0.01, 6.51, 22.93], [-3.09, 9.66, 32.74], [1.89, 5.62, 32.74], [2.51, 6.86, 30.77], [-3.71, 8.42, 30.77], [-3.09, 9.66, 28.8], [1.89, 5.62, 28.8], [2.51, 6.87, 26.81], [-3.71, 8.41, 26.81], [-3.08, 9.67, 24.84], [1.89, 5.62, 24.83], [2.46, 6.81, 22.81], [-3.69, 8.47, 22.92]], "largest_force_eV_per_A": 0.043}, "run_times": ["structure search with the learned potential PET-MAD and D3 (112 atoms): 93 s on 16 vCPUs (Intel Xeon).", "r²SCAN+rVV10 relaxation of a slab in our DFT code, 4 runs (112 atoms): 3,640 to 6,944 s each on 16 vCPUs (AMD EPYC).", "r²SCAN+rVV10 single point of a slab in our DFT code (112 atoms): 1,596 s on 60 vCPUs (Intel Xeon).", "r²SCAN+rVV10 relaxation of a slab in our DFT code, 3 runs (40 to 72 atoms): 34 to 220 s each on 16 vCPUs (AMD EPYC, Intel Xeon).", "r²SCAN+rVV10 single point of a slab in our DFT code, 3 runs (40 to 72 atoms): 71 to 124 s each on 16 vCPUs (Intel Xeon).", "r²SCAN+rVV10 single point of a slab in our DFT code (112 atoms): 5,784 s on 60 vCPUs (Intel Xeon)."]}